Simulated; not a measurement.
{"formula": "SrPd2F6", "space_group": "C2/m", "property": "band gap", "method": {"name": "HSE06, without phonons or spin–orbit coupling, but for the values that name the coupling", "program": "dft", "known_error": "We have no test on such crystals, and in our tests on nine compounds of Pd, Pt or Ir without moments, none an oxide, fluoride or chloride, HSE06 missed the measured gap by 0.3 eV on average, either way."}, "notes": ["HSE06's band edges were sought on its k-mesh, at points where the ground state's bands lie at or near their edges, and where its own levels pointed to a narrower gap. So a place that symmetry doesn't fix is usually taken from those bands, and is only rough.", "Coordinates of k are in the reciprocal axes of the conventional cell."], "values": {"band_gap_eV": 2.38, "gap_type": "indirect", "valence_top_at": "near k = (0.28, 0.24, 0.45)", "conduction_bottom_at": "Γ", "least_direct_gap_eV": 2.68, "least_direct_gap_at": "Γ", "band_gap_with_spin_orbit_eV": 2.31}, "structure": {"cell": {"a": 12.761, "b": 4.03, "c": 5.48, "beta": 94.3}, "sites": [["Sr", "2a", 0, 0, 0], ["Pd", "4i", 0.2814, 0, 0.738], ["F", "4i", 0.1292, 0, 0.7015], ["F", "4i", 0.2056, 0, 0.216], ["F", "4i", 0.4358, 0, 0.781]], "relaxed_in": "r²SCAN+rVV10", "starting_structure": "a calculated one from the Alexandria database"}, "ground_state": {"method": "r²SCAN+rVV10", "program": "dft", "energy_above_hull_meV_per_atom": 137, "band_gap_eV": 0.59, "magnetic_order": "none"}, "notes_on_the_results": {"notes": ["The gap with spin–orbit coupling is HSE06's, less the 0.07 eV that the coupling takes from the gap in r²SCAN on this structure."]}, "run_times": {"this_property": ["HSE06 single point with band energies (9 atoms, 135 k-points, bands at 6 k-points): 18 s on 16 vCPUs (AMD EPYC).", "r²SCAN single point, 2 runs (9 atoms): 7 s (72 k-points) and 13 s (270 k-points) on 4 vCPUs (AMD EPYC).", "r²SCAN single point with band energies (9 atoms, 162 k-points, bands at 226 k-points): 7 s on 16 vCPUs (AMD EPYC).", "r²SCAN single point with band energies (9 atoms, 162 k-points, bands at 20 k-points): 11 s on 4 vCPUs (AMD EPYC).", "r²SCAN+SOC single point with band energies (9 atoms, 120 k-points, with a search for the band edges over many further k-points): 7 s on 16 vCPUs (AMD EPYC).", "Together these used 11 vCPU-minutes.", "Of these, the runs added for a study of the band edges with spin–orbit coupling (methods run: r²SCAN, r²SCAN+SOC) used 5.8 vCPU-minutes.", "A calculation may also rest on runs that weren't added for it."]}}